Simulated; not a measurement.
{"formula": "FrY(SeO4)2", "space_group": "P-3", "property": "electric field gradients and quadrupole couplings", "method": {"name": "r²SCAN", "program": "dft", "known_error": "In our tests on 74 crystals, 83 quadrupole couplings of various elements lay typically 10% from the measured ones, and within 25% four times in five, though small ones can be far off."}, "notes": ["The gradients are for atoms at rest. Vzz is the tensor's principal value of largest size. A coupling is the size of eQVzz/h, for the isotope's tabulated quadrupole moment Q (Stone, IAEA, INDC(NDS)-0833, 2021). A site's number counts its element's sites in the structure's order.", "We haven't compared a gradient at Fr with measurement, so the known error doesn't cover it.", "The values leave out spin–orbit coupling.", "The remaining notes are on the crystal's structure and ground state.", "Nearly all the compounds of Fr from which the hull is built are copies of like elements' compounds, so a missing competing phase is likelier than usual.", "The gap in r²SCAN is typically 20 to 30% too narrow, by our tests."], "values": {"sites": {"Fr": {"Vzz_1e21_V_per_m2": 13.7, "asymmetry": 0.0}, "Y": {"Vzz_1e21_V_per_m2": -1.84, "asymmetry": 0.0}, "Se": {"Vzz_1e21_V_per_m2": -6.14, "asymmetry": 0.0}, "O1": {"Vzz_1e21_V_per_m2": 18.1, "asymmetry": 0.0, "Vzz_axis": "along c (towards a neighbouring Se)", "isotope": "17O", "quadrupole_coupling_size_MHz": 11.2, "highest_NQR_line_MHz": 3.36}, "O2": {"Vzz_1e21_V_per_m2": 16.7, "asymmetry": 0.02, "Vzz_axis": "towards a neighbouring Se", "isotope": "17O", "quadrupole_coupling_size_MHz": 10.3, "highest_NQR_line_MHz": 3.1}}}, "structure": {"cell": {"a": 5.474, "c": 9.144}, "sites": [["Fr", "1a", 0, 0, 0], ["Y", "1b", 0, 0, 0.5], ["Se", "2d", "1/3", "2/3", 0.2888], ["O", "2d", "1/3", "2/3", 0.1121], ["O", "6g", 0.0837, 0.3599, 0.3516]], "relaxed_in": "r²SCAN", "starting_structure": "a guess, made by putting other elements into another crystal's structure, with its cell estimated from like compounds, by learned potentials and a fit to DFT's volumes"}, "ground_state": {"method": "r²SCAN", "program": "dft", "energy_above_hull_meV_per_atom": 0, "magnetic_order": "none"}, "notes_on_the_results": {"notes": ["By Löwdin's projections, O1's p orbital along the axis of Vzz holds 1.36 electrons, and the two across it 1.81 each on average; O2's p orbital along the axis of Vzz holds 1.39 electrons, and the two across it 1.81 each on average. These counts move charge from anions to cations, so they compare only between sites with like neighbours, and to about 0.03 electron. In our tests such counts followed large changes of a gradient, but not always those of about 10%."]}, "run_times": {"this_property": ["r²SCAN single point with electric field gradients (12 atoms, 196 k-points): 27 s on 4 vCPUs (Intel Xeon).", "r²SCAN single point (12 atoms, 196 k-points): 37 s on 4 vCPUs (Intel Xeon).", "Together these used 4.3 vCPU-minutes."]}}